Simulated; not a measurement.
{"formula": "Ag2HgGeSe2S2", "space_group": "C2", "property": "orbital make-up of the electronic states", "method": {"name": "r²SCAN+rVV10, with Löwdin's projections of the states", "program": "our DFT code", "known_error": "In our tests on 61 crystals, our DFT code and VASP agreed within 0.05 eV on a centre and 1 point on a share nine times in ten, but another choice of orbitals often changes a share by 10 to 60% of itself, and typically moves a centre by 0.1 eV, or by 0.3 for an early metal's d and 0.7 for a metal's p."}, "notes": ["Our DFT code projects the states on free atoms' orbitals, made orthogonal by Löwdin's method, and our own script averages over energy, so counts and shares are approximate.", "A shell's centre is the mean energy of the middle 80% of its filled states, over all its element's atoms, and its marks are the means around their 10% and 90% points. Its count includes its share of the bonds, so a formally empty shell has one too.", "Energies are from the valence-band top, and states are counted down to −12 eV, or −17 for Hg 5d, Ge 4s, Ge 4p, Se 4p and S 3p. A shell may have gaps between its marks, so its centre is a mean and needn't be a level. Weight in a distant band can pull a mark far out, and the centre too.", "The shares of the highest filled and the lowest empty state are means over any states that are degenerate with them. Those within 0.3 eV can differ, since a flatter band nearby can outweigh that state.", "These states are calculated without spin–orbit coupling, which would split Hg 5d and Se 4p.", "The remaining notes are on the crystal's structure and ground state.", "r²SCAN+rVV10 puts Cu's and Ag's filled d levels too high, so such a compound's gap is typically 0.6 to 1.1 eV too narrow, and can close."], "caution": "Some of these results are doubtful; see the notes after them.", "values": {"filled_shells": {"Ag 4d": {"electrons_per_atom": 9.8, "centre_eV": -3.31, "lower_mark_eV": -4.5, "upper_mark_eV": -1.5}, "Hg 5d": {"electrons_per_atom": 10.0, "centre_eV": -6.82, "lower_mark_eV": -7.1, "upper_mark_eV": -5.6}, "Ge 4s": {"electrons_per_atom": 1.3, "centre_eV": -10.27, "lower_mark_eV": -14.5, "upper_mark_eV": -6.0}, "Ge 4p": {"electrons_per_atom": 2.2, "centre_eV": null, "lower_mark_eV": null, "upper_mark_eV": -2.2}, "Se 4p": {"electrons_per_atom": 4.7, "centre_eV": -2.84, "lower_mark_eV": -6.0, "upper_mark_eV": -0.5}, "S 3p": {"electrons_per_atom": 4.8, "centre_eV": -3.22, "lower_mark_eV": -6.3, "upper_mark_eV": -0.7}}, "shares_within_0.3_eV_of_the_valence_band_top_percent": {"Se 4p": 41, "S 3p": 31, "Ag 4d": 23, "Hg 5d": 1, "Ge 4p": 1, "the rest": 3}, "shares_within_0.3_eV_of_the_conduction_band_bottom_percent": {"Se 4p": 26, "S 3p": 9, "Ge 4s": 9, "Ag 4d": 7, "Hg 5d": 1, "the rest": 49}, "shares_of_the_highest_filled_state_percent": {"S 3p": 38, "Se 4p": 36, "Ag 4d": 24, "Hg 5d": 1, "the rest": 2}, "shares_of_the_lowest_empty_state_percent": {"Se 4p": 25, "Ge 4s": 10, "Ag 4d": 8, "S 3p": 4, "the rest": 53}}, "structure": {"cell": {"a": 12.978, "b": 5.687, "c": 5.764, "beta": 115.45}, "sites": [["Ag", "4c", 0.2427, 0, 0.2915], ["Hg", "2a", 0, 0.3998, 0], ["Ge", "2b", 0, 0.9313, 0.5], ["Se", "4c", 0.1313, 0.1796, 0.829], ["S", "4c", 0.1072, 0.7241, 0.3598]], "relaxed_in": "r²SCAN+rVV10", "starting_structure": "a calculated one from the Open Quantum Materials Database"}, "ground_state": {"method": "r²SCAN+rVV10", "program": "our DFT code", "energy_above_hull_meV_per_atom": 21, "magnetic_order": "none"}, "notes_on_the_results": {"notes": ["Part of Ge 4p lies far down, among the s bands, which pull its lower mark down to −13.3 eV, and can pull its centre too, which comes out at −6.42 eV, so neither is given as a value.", "The rest of the states lies in shells that aren't named, such as most elements' outer s, or in no orbital, as between the atoms. At the conduction-band bottom it is so large that the named shells are a poor description. Most metals' empty p shells aren't projected on, so their neighbours' counts and shares take in part of that weight.", "The remaining notes are on the crystal's structure and ground state.", "The crystal's relaxation moved far from the starting structure."]}, "run_times": {"this_property": ["Our DFT code, r²SCAN+rVV10 single point with density of states (8 atoms, 6×6×6 k-mesh, 11×11×11 k-mesh for the density of states): 50 s on 16 vCPUs (AMD EPYC)."]}}